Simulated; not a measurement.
{"film": "amorphous Ga–Zn oxide (Ga:Zn = 2:1)", "defect": "an oxygen vacancy", "method": "Plane-wave PAW DFT in VASP 6.6.1, with the potentials In_d, Ga_d_GW, Zn, O and H, at 450 eV, in a periodic amorphous cell of about 72 metal atoms, made self-consistent at the one k-point (¼, ¼, ¼). Each run begins with a rough one in PBEsol, which in a charged cell gives a BRMIX warning, as it starts from neutral atoms. Every run is a single point at a structure that r²SCAN relaxed in our DFT code, in a cell that a learned potential had quenched. A defect's structure is a minimum from a search about one site. It needn't be the lowest there, nor its charge the stable one. The cell has one defect for about 100 O, and a uniform background cancels any charge. Its O are matched to the perfect film's by the least movement, which also names any vacant site, and a distance from the defect is from the nearest of that site and its H. r²SCAN and LAK are meta-GGAs, and HSE06 is a screened hybrid. A quadrupole coupling, as NMR sees it, is C_Q = eQV_zz/h, where V_zz is the largest principal value in size of the electric field gradient at the nucleus, with the atoms at rest and no spin. η is that tensor's asymmetry, from 0 to 1, and near 1 the sign of C_Q means little. Q is 2.85783 for ²H, −25.58 for ¹⁷O, 772 for ¹¹⁵In, 107 for ⁷¹Ga and 122 for ⁶⁷Zn, in mb (Pyykkö, Mol. Phys. 116, 1328, 2018), the last good to 8%. The cores are frozen, so their polarisation is left out. The atoms described are any H, any hydroxyl's O, the nearest metal to any H on metal and, where electrons are trapped, the nearby metal or pair of metals whose spheres gain most s electrons in r²SCAN. Beside an H, those must also match the metals that hold the electrons in our DFT code. If that leaves no O or no metal, the most changed one is added, which is that within 4 Å whose 1s level the defect moves most, up or down. In, Ga and Zn count as bonded to O within 2.65, 2.35 and 2.5 Å, and to H within 2.45, 2.2 and 2.25, and H to O within 1.3.", "film's_making": "The film is modelled by 8 cubic, periodic and stoichiometric cells of 168 atoms, with no surface and no hydrogen of their own. A learned potential cooled each from a melt, at 10 K/ps from 1,900 to 700 K, at no pressure. r²SCAN relaxed the cells to zero pressure, though a cube keeps a shear stress of about 1 GPa, and aged them: it put a vacancy (neutral, and +2) or a proton at each O, or a hydride beside each metal atom, relaxed, undid that and relaxed again, and kept any form that was over 0.04 eV lower with no O–O or metal–metal bond. A wider search can still find lower ones. A sputtered or ALD film isn't made so, and its structure may differ.", "known_errors": "Against PySCF's r²SCAN with all electrons in 11 small molecules, the gradients at In, Ga and Zn were on average 10 to 12% too small with the usual potentials, and 2 to 4% with semicore ones, which free the next s and p shells. With either they were about 4% too small at O, and 3% too large at H. In four cells of amorphous InGaZnO₄, semicore potentials raised In's by 10%, Ga's by 9% and Zn's by 4%. No value here is corrected for that. In five defects' cells with the usual potentials, a cutoff of 600 eV or four k-points moved an element's in r²SCAN by under 1% on average. No larger cell was tried, and no second code has repeated a film.", "lab_check": "Against seven measured couplings of Zn, Ga and O in crystalline oxides and hydroxides, r²SCAN's median miss was 20%, which misses our bar of 15%, LAK's 20% and HSE06's 18%. r²SCAN's were 20 to 26% too small at three Ga, 43% at the one Zn, and up to 17% too large at three O. With semicore potentials, which we tried afterwards, its median miss was 18%. We found none at In or H, or in a film.", "series": "Quadrupole couplings: oxygen vacancies in amorphous Ga–Zn oxide (Ga:Zn = 2:1)", "cell": {"name": "cell 8, site 138", "atoms_with_no_defect": "Ga48 Zn24 O96", "side_Å": 12.94, "film's_density_g/cm³": 5.08}, "charge": "0", "metals_about_the_vacant_site_in_the_perfect_film": "Ga2Zn2", "atoms_within_4_Å_of_the_defect_or_described_below,_by_their_numbers_in_this_cell,_xyz_in_Å": "the vacant site: 0.00 0.00 0.00; Zn 68: 1.27 0.99 -0.01; Zn 48: -1.02 1.03 0.75; Ga 2: -0.02 -0.61 -1.75; O 113: -1.68 -0.52 1.72; O 103: 1.24 -1.89 -0.99; Ga 13: -0.26 -1.74 1.82; O 105: 2.97 0.16 -0.34; O 162: 1.29 -1.07 2.52; O 117: 0.22 1.68 2.51; O 148: -1.27 0.20 -2.81; O 85: 1.54 -0.01 -2.83; O 157: -0.48 -3.13 0.68; O 143: 1.33 3.03 0.30; O 160: -0.85 -2.35 -2.19; O 122: -2.27 2.55 0.68; Ga 17: 2.92 -1.35 -1.43; Ga 12: 0.17 -3.46 -1.02; Zn 64: 1.85 0.75 3.17; Zn 61: -3.54 -1.09 1.18; O 73: -0.77 3.50 -1.71", "about_this_form": ["The perfect film here is a lower form of the cell, to which the search for this defect led."], "nuclei": [{"nucleus": "¹⁷O of atom 143", "is": "the most changed O within 4 Å", "neighbours_(and_how_many_O_each_metal_has)": "Ga at 1.84 Å (4 O), Ga at 1.87 Å (4 O), Zn at 2.06 Å (2 O)", "from_the_defect_Å": 3.32, "in_the_perfect_film": "Ga at 1.85 Å (4 O), Ga at 1.88 Å (4 O), Zn at 1.97 Å (4 O)", "moved_from_there_Å": 0.13, "in_the_perfect_film_in_r²SCAN": {"C_Q_MHz": 5.84, "η": 0.67}, "C_Q_MHz": {"r²SCAN": 5.49, "LAK": 5.21, "HSE06": 5.63}, "η": {"r²SCAN": 0.85, "LAK": 0.85, "HSE06": 0.87}}, {"nucleus": "⁶⁷Zn of atom 68", "is": "a metal with a share of the trapped electrons", "neighbours": "O at 1.92 and 2.06 Å; nearest metal Zn at 2.42 Å", "from_the_defect_Å": 1.62, "in_the_perfect_film": "O at 1.90, 1.97, 1.97 and 2.25 Å; nearest metal Ga at 2.90 Å", "moved_from_there_Å": 0.48, "s_electrons_gained_in_r²SCAN": 0.12, "in_the_perfect_film_in_r²SCAN": {"C_Q_MHz": 39.4, "η": 0.3}, "C_Q_MHz": {"r²SCAN": 41.8, "LAK": 42.7, "HSE06": 42.6}, "η": {"r²SCAN": 0.56, "LAK": 0.55, "HSE06": 0.57}}, {"nucleus": "⁶⁷Zn of atom 48", "is": "a metal with a share of the trapped electrons", "neighbours": "O at 1.94, 1.96 and 2.25 Å; nearest metal Zn at 2.42 Å", "from_the_defect_Å": 1.64, "in_the_perfect_film": "O at 1.88, 1.95, 1.98 and 2.15 Å; nearest metal Ga at 2.87 Å", "moved_from_there_Å": 0.35, "s_electrons_gained_in_r²SCAN": 0.05, "in_the_perfect_film_in_r²SCAN": {"C_Q_MHz": -25.7, "η": 0.64}, "C_Q_MHz": {"r²SCAN": 25.7, "LAK": 26.5, "HSE06": 26.4}, "η": {"r²SCAN": 0.26, "LAK": 0.22, "HSE06": 0.23}}], "other_atoms_within_4_Å": {"columns": "the atom (and its neighbours), its distance from the defect in Å, C_Q in MHz in the perfect film in r²SCAN, the same here in r²SCAN, LAK and HSE06, and η here in r²SCAN", "rows": ["Ga 2 (4 O, was 5 O) 1.85 -23.9 -27.7 -27.5 -29.0 0.70", "O 113 (GaZn2, was Ga2Zn2) 2.45 1.84 3.07 2.84 3.20 0.86", "O 103 (Ga3) 2.47 4.55 4.25 3.91 4.43 0.28", "Ga 13 (4 O, was 5 O) 2.53 25.5 23.4 23.7 24.5 0.54", "O 105 (Ga2Zn) 3.00 4.93 5.05 4.76 5.23 0.08", "O 162 (Ga2Zn) 3.03 5.18 5.14 4.79 5.34 0.82", "O 117 (GaZn3) 3.03 1.77 -1.48 -1.40 -1.57 0.88", "O 148 (GaZn2) 3.09 5.27 5.38 4.99 5.52 0.68", "O 85 (Ga3) 3.22 5.26 4.97 4.77 5.09 0.44", "O 157 (Ga2Zn) 3.24 5.34 5.22 4.85 5.42 0.67", "O 160 (Ga3) 3.32 4.51 4.22 3.76 4.49 0.64", "O 122 (Ga2Zn) 3.48 5.19 5.13 4.77 5.34 0.13", "Ga 17 (4 O) 3.52 13.1 11.7 11.8 11.9 0.94", "Ga 12 (5 O) 3.61 8.3 7.9 8.0 8.3 0.78", "Zn 64 (4 O) 3.74 -14.0 13.5 13.7 13.7 0.85", "Zn 61 (4 O) 3.89 20.6 18.7 19.1 19.3 0.23", "O 73 (Ga3) 3.97 5.22 5.29 4.99 5.44 0.41"]}, "run_times": ["r²SCAN ground state, with core levels and field gradients, in VASP, 2 runs (167 to 168 atoms): 357 to 559 s each on 16 vCPUs (AMD EPYC).", "LAK ground state, with core levels and field gradients, in VASP (167 atoms): 576 s on 16 vCPUs (Intel Xeon).", "HSE06 ground state, with core levels and field gradients, in VASP (167 atoms): 3,139 s on 16 vCPUs (AMD EPYC)."]}